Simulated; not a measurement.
{"formula": "FeVF6", "space_group": "R-3", "property": "lattice thermal conductivity", "of": {"temperature_K": 300}, "method": {"name": "the phonons' Boltzmann equation with three-phonon, four-phonon and isotope scattering but none by spins, and wave-like tunnelling between branches, on forces from r²SCAN+U", "program": "The DFT code, phono3py 4.13 and FourPhonon 1.3, with our own scripts for the force constants", "known_error": "In our test of r²SCAN near 300 K on 44 crystals that are bonded in three dimensions, it lay typically 13% above single crystals' measured values and 50% above polycrystals', and one in ten was off by a factor of 2. None of those was a metal or a magnet, or held hydrogen."}, "notes": ["The crystal is taken as perfectly ordered, and any mixing of its elements on one kind of site, as in a solid solution, would usually lower the conductivity, and greatly if their masses differ widely.", "The conductivity is a mean over directions, for the perfect lattice as it is at 0 K, whether or not that survives to this temperature.", "The force constants were fitted to the forces in 44 randomly displaced supercells, with Born charges found by perturbation theory with PBEsol+U, on the crystal as relaxed in that, with a U of 3.5 eV on Fe and 2.4 eV on V.", "The strongest bonds set the cubic forces' share, which says little of a loosely held atom.", "The carriers' medians are weighted by the heat that each mode carries, and that of the free path needn't be the product of the other two. These medians follow whichever modes still carry the heat, so more scattering can raise them.", "Branches are counted from the lowest at each wavevector.", "The phonons' mesh has 1,089 wavevectors, and a listed mode's share of the heat is that of all its equivalent wavevectors together. The modes nearest Γ also stand for the longer waves that the mesh misses, so their shares, and those of the lowest frequencies, depend on the mesh.", "Tunnelling between branches is in the conductivity, and is left out of the shares of the heat and of the medians.", "The heat capacity and the diffusivity too are the vibrations' alone.", "Wavevectors q are in the reciprocal axes of the conventional cell.", "The remaining notes are on the crystal's structure and ground state.", "In our tests on five chlorides and bromides, the gap in r²SCAN with a U was up to 1.5 eV too narrow. We have tested no fluoride, whose gap may be several eV too narrow.", "r²SCAN+U can choose the wrong magnetic order, or give one to a crystal that really has none.", "With a U, an order of the d orbitals can distort a crystal far more than it really does."], "caution": "Some of these results are doubtful; see the notes after them.", "values": {"conductivity_W_per_m_K": 7.9, "conductivity_by_axis_W_per_m_K": {"a": 6.8, "b": 6.8, "c": 10}, "isotopically_pure_conductivity_W_per_m_K": 7.9, "conductivity_in_100_nm_grains_W_per_m_K": 6.2, "conductivity_by_axis_within_one_100_nm_grain_W_per_m_K": {"a": 5.5, "b": 5.5, "c": 7.5}, "frequency_below_which_heat_is_carried_in_100_nm_grains_cm-1": {"50%": 94, "90%": 308}, "percent_of_heat_by_the_lowest_three_branches_in_100_nm_grains": 70, "lattice_thermal_diffusivity_mm2_per_s": 2.9, "isochoric_heat_capacity_MJ_per_m3_K": 2.75, "heat_carriers": {"median_free_path_nm": 15, "median_speed_km_per_s": 3.2, "median_lifetime_ps": 4.8, "percent_of_heat_capacity_that_carries_half_the_heat": 2.6}, "frequency_below_which_heat_is_carried_cm-1": {"50%": 80, "90%": 267}, "percent_of_heat_by_frequency_cm-1": {"0 to 50": 29, "50 to 100": 36, "100 to 150": 13, "150 to 200": 7, "200 to 250": 4, "250 to 300": 3, "300 to 350": 3, "350 to 400": 2, "over 400": 3}, "percent_of_heat_by_branch": {"1": 33, "2": 28, "3": 15, "4": 1, "5": 2, "6": 2, "7 to 24": 18}, "modes_that_carry_the_most_heat": [{"branch": 1, "at": "q = (1/11, 0, 0)", "equivalent_wavevectors": 6, "frequency_cm-1": 22, "speed_km_per_s": 4.2, "lifetime_ps": 43, "percent_of_heat": 3.8}, {"branch": 2, "at": "q = (1/11, 0, 0)", "equivalent_wavevectors": 6, "frequency_cm-1": 24, "speed_km_per_s": 4.2, "lifetime_ps": 44, "percent_of_heat": 3.8}, {"branch": 2, "at": "q = (0, 1/11, 1/3)", "equivalent_wavevectors": 6, "frequency_cm-1": 33, "speed_km_per_s": 4.0, "lifetime_ps": 40, "percent_of_heat": 3.2}, {"branch": 3, "at": "q = (1/11, 0, 0)", "equivalent_wavevectors": 6, "frequency_cm-1": 35, "speed_km_per_s": 5.8, "lifetime_ps": 17, "percent_of_heat": 2.8}, {"branch": 3, "at": "q = (0, 0, 1/3)", "equivalent_wavevectors": 2, "frequency_cm-1": 44, "speed_km_per_s": 5.2, "lifetime_ps": 24, "percent_of_heat": 1.6}, {"branch": 1, "at": "q = (0, 1/11, 1/3)", "equivalent_wavevectors": 6, "frequency_cm-1": 29, "speed_km_per_s": 3.1, "lifetime_ps": 30, "percent_of_heat": 1.5}, {"branch": 1, "at": "q = (1/11, 0, 1/3)", "equivalent_wavevectors": 6, "frequency_cm-1": 26, "speed_km_per_s": 2.5, "lifetime_ps": 44, "percent_of_heat": 1.4}, {"branch": 3, "at": "q = (1/11, 0, 1/3)", "equivalent_wavevectors": 6, "frequency_cm-1": 55, "speed_km_per_s": 4.9, "lifetime_ps": 9.1, "percent_of_heat": 1.1}], "heat_capacity_weighted_anharmonic_linewidth_percent_of_frequency": 2.4, "cubic_forces_at_classical_thermal_displacements_percent_of_harmonic": 19, "four_phonon_percent_of_heat_carrying_phonons_scattering": 10, "tunnelling_percent_of_conductivity": 6}, "structure": {"cell": {"a": 5.074, "c": 13.466}, "sites": [["Fe", "3a", 0, 0, 0], ["V", "3b", 0, 0, 0.5], ["F", "18f", 0.0014, 0.3843, 0.25]], "relaxed_in": "r²SCAN+U (U = 2.5 eV on Fe and 1 eV on V)", "starting_structure": "a calculated one from the Open Quantum Materials Database"}, "ground_state": {"method": "r²SCAN+U", "program": "dft", "energy_above_hull_meV_per_atom": 1, "magnetic_order": "ferrimagnetic"}, "notes_on_the_results": {"notes": ["Those differ slightly, which adds to the error of any difference between the runs, and can by itself fail a check.", "The forces are those of the ferrimagnetic state that was calculated, at 0 K. Its spins or orbitals then have less symmetry than the crystal, so the fit averages the force constants over their domains, and misses the harmonic forces by 1.0%. Heat that the spins carry is left out, and so is their scattering of phonons. That scattering would lower the lattice's part, above all where the spins are disordered. In our test at 300 K, MnF₂, MnO and MnTe, and NiO and Fe₂O₃ with a U, came out at 0.7 to 1.4 times their measured conductivities, but Cr₂O₃ at 3.4 times.", "The conductivity would be 11% higher without four-phonon scattering, and 1% lower in the relaxation-time approximation.", "Our own correction for the longest sound waves, which phono3py's mesh samples poorly, gives 9% of the conductivity.", "The grains' walls are taken to scatter every phonon. The conductivity in grains includes 0.50 W/(m K) of tunnelling, which was calculated again with the walls' scattering added to the modes' widths. The values by axis within one grain include tunnelling.", "Tunnelling isn't calculated again for the mean values without four-phonon scattering and with one isotope of each element, but is held at 0.50 W/(m K).", "By the fitted force constants, the lowest optical mode at Γ is 126 cm⁻¹, with 100% of its kinetic energy on F; and the lowest mode of the waves that double the cell, at q = (0, 1/2, 1), is 73 cm⁻¹, with 43% of its kinetic energy on F, 30% on Fe and 27% on V. A mode can be low because its atoms are heavy, so these shares needn't show which atom is held most loosely.", "A separate calculation of its harmonic spectrum, by frozen waves, found no imaginary mode at its own wavevectors.", "The remaining notes are on the crystal's structure and ground state.", "The crystal's relaxation began in space group Fm-3m with 8 atoms in the primitive cell, and didn't keep that symmetry."]}, "run_times": {"this_property": ["Drawing of randomly displaced supercells: 3 s on 4 vCPUs (AMD EPYC).", "r²SCAN+U single point, 47 runs (spin-polarised): from 79 s (96 atoms, 6 k-points) to 21 min (160 atoms, 6 k-points) on 16 vCPUs, summing to 3.5 h.", "r²SCAN+U single point, with its SCF unconverged (160 atoms, 3 k-points, spin-polarised): 30 min on 16 vCPUs (AMD EPYC).", "r²SCAN+U single point (160 atoms, 3 k-points, spin-polarised): 74 min on 32 vCPUs (AMD EPYC).", "PBEsol+U single point, 4 runs (32 atoms, spin-polarised): from 10 s (30 k-points) to 45 s (96 k-points) on 16 vCPUs, summing to 1.7 min.", "PBEsol+U single point (8 atoms, 432 k-points, spin-polarised): 14 s on 4 vCPUs (AMD EPYC).", "PBEsol+U search for the lowest filling of the orbitals (32 atoms, 9 k-points, spin-polarised, light settings): 2.6 min on 4 vCPUs (AMD EPYC).", "PBEsol+U relaxation (32 atoms, 48 k-points, spin-polarised, 7 steps): 38 s on 16 vCPUs (AMD EPYC).", "PBEsol+U single point with band energies (8 atoms, 432 k-points, bands at 249 k-points, spin-polarised): 10 s on 16 vCPUs (AMD EPYC).", "PBEsol+U single point with band energies (8 atoms, 432 k-points, bands at 67 k-points, spin-polarised): 15 s on 4 vCPUs (AMD EPYC).", "PBEsol+U DFPT permittivity and Born charges with their ground state (8 atoms, 6×6×6 k-mesh, further k-points of its own for the field's response, spin-polarised): 41 s on 16 vCPUs (AMD EPYC).", "phono3py and FourPhonon, phonon Boltzmann transport with three-phonon scattering and randomly sampled four-phonon processes, after a fit of force constants to given forces (8 atoms, 1,089 three-phonon q-points): 2.9 min on 16 vCPUs (Intel Xeon).", "Together these used 106 vCPU-hours."]}}